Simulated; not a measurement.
{"formula": "TiMn2", "space_group": "P6_3/mmc", "property": "electric field gradients and quadrupole couplings", "method": {"name": "r²SCAN", "program": "dft", "known_error": "In our tests on 74 crystals, none a known magnet or with a U, 83 quadrupole couplings lay typically 10% from the measured ones, but small ones can be far off, and in four salts with nearly degenerate d orbitals Fe's Mössbauer splittings were mostly 1.6 to 3 times too large."}, "notes": ["The gradients are for atoms at rest. Vzz is the tensor's principal value of largest size. A coupling is the size of eQVzz/h, for the isotope's tabulated quadrupole moment Q (Stone, IAEA, INDC(NDS)-0833, 2021). A site's number counts its element's sites in the structure's order.", "The remaining notes are on the crystal's structure and ground state.", "r²SCAN can give a metal moments that are too large, or that the real one lacks, and can choose the wrong order."], "caution": "Some of these results are doubtful; see the notes after them.", "values": {"sites": {"Ti": {"Vzz_1e21_V_per_m2": -1.01, "asymmetry": 0.72, "isotope": "49Ti", "quadrupole_coupling_size_MHz": 6.03, "highest_NQR_line_MHz": 1.22}, "Mn1": {"Vzz_1e21_V_per_m2": -2.7, "asymmetry": 0.12, "Vzz_axis": "along c", "isotope": "55Mn", "quadrupole_coupling_size_MHz": 21.5, "highest_NQR_line_MHz": 6.44}, "Mn2": {"Vzz_1e21_V_per_m2": -1.27, "asymmetry": 0.82, "isotope": "55Mn", "quadrupole_coupling_size_MHz": 10.1, "highest_NQR_line_MHz": 2.75}}}, "structure": {"cell": {"a": 4.985, "c": 7.91}, "sites": [["Ti", "4f", "1/3", "2/3", 0.0695], ["Mn", "2a", 0, 0, 0], ["Mn", "6h", 0.8277, 0.6554, 0.25]], "relaxed_in": "r²SCAN", "starting_structure": "a measured one from the Crystallography Open Database"}, "ground_state": {"method": "r²SCAN", "program": "dft", "energy_above_hull_meV_per_atom": 0, "magnetic_order": "antiferromagnetic"}, "notes_on_the_results": {"notes": ["By Löwdin's projections, Mn1's d orbitals hold 5.73 electrons, and dxy + dx²−y² − (dxz + dyz)/2 − dz² is −0.03, with z along the axis of Vzz; Mn2's d orbitals hold 5.77 electrons, and dxy + dx²−y² − (dxz + dyz)/2 − dz² is −0.05, with z along the axis of Vzz. These counts move charge from anions to cations, so they compare only between sites with like neighbours, and to about 0.03 electron. A positive imbalance makes Vzz more positive, but uneven p orbitals, which aren't counted, often outweigh it.", "At Ti, a coarser mesh of k-points may change the gradient by up to a quarter, or by 0.04 × 10²¹ V/m² where it is small.", "The gradients are those of the magnetic state, whose order, uneven filling of the orbitals or slight distortion can give a site a gradient or an asymmetry that the structure's symmetry forbids. Where it makes a site's atoms differ, the largest is given. Vzz runs from ±0.97 to 1.27 at Mn2. An NQR line leaves out the hyperfine field of that order, which would split it.", "Where the asymmetry is near 1, Vzz's sign and axis say little.", "The remaining notes are on the crystal's structure and ground state.", "Its volume ends 6% larger than in the measured structure from which it began, which is beyond the usual error.", "In its magnetic order, a distortion strains the crystal by up to 1.7% and shifts atoms by up to 0.09 Å, which is averaged out in the structure that is given."]}, "run_times": {"this_property": ["r²SCAN single point with electric field gradients, 2 runs (24 atoms, spin-polarised): 49 s (280 k-points) and 2.3 min (540 k-points) on 16 vCPUs.", "r²SCAN single point (24 atoms, 280 k-points, spin-polarised): 83 s on 16 vCPUs (AMD EPYC).", "Together these used 72 vCPU-minutes."]}}